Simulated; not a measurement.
{"formula": "Y3N2", "space_group": "R-3m", "property": "shifts of the vibrations at Γ with pressure", "method": {"name": "harmonic modes at Γ, from force constants by displacements in r²SCAN+rVV10, in cells with 2% less and more volume, with the shape and atoms relaxed, in the same magnetic order", "program": "The DFT code, with our own scripts for the modes and their slopes", "known_error": "In our only test on a metal, Sb, the slope was nearly twice the measured one, while in 14 insulators without moments, half of 62 measured slopes, all under 10 cm⁻¹ per GPa, were met within 0.4."}, "notes": ["A Grüneisen parameter is −d ln ν/d ln V, and a slope is that times the frequency over the bulk modulus, both at zero pressure and 0 K.", "In our tests, two codes' Grüneisen parameters differed by up to 0.15 for lines above 170 cm⁻¹, and mostly by up to 0.4 for those from 90 to 150, and none under 90 was compared. For a line near 90 cm⁻¹ that pressure softens fast, they were −5.9 and −4.4.", "In our tests on 20 non-magnetic metals in r²SCAN, 1.5 times the k-points along each axis changed the highest line's Grüneisen parameter by 3% or less in 18, and by 10 and 14% in the other two.", "The k-points can move a metal's low modes far: in our tests a denser mesh raised one by half in one metal, and made a large imaginary one real in another.", "The remaining notes are on the crystal's structure and ground state.", "r²SCAN+rVV10 can give a metal moments that are too large, or that the real one lacks, and can choose the wrong order."], "caution": "Some of these results are doubtful; see the notes after them.", "values": {"highest_mode_slope_cm-1_per_GPa": 6.1, "highest_mode_gruneisen_parameter": 1.4, "least_gruneisen_parameter_of_modes_from_50_cm-1": 1.1, "modes": [{"frequency_cm-1": 97, "symmetry": "Eg", "allowed_in": "Raman", "gruneisen_parameter": 1.2, "slope_cm-1_per_GPa": 1.2, "kinetic_energy_and_motion": "Y 96%"}, {"frequency_cm-1": 146, "symmetry": "Eu", "allowed_in": "infrared", "gruneisen_parameter": 1.1, "slope_cm-1_per_GPa": 1.6, "kinetic_energy_and_motion": "Y 100%"}, {"frequency_cm-1": 171, "symmetry": "A1g", "allowed_in": "Raman", "gruneisen_parameter": 1.98, "slope_cm-1_per_GPa": 3.3, "kinetic_energy_and_motion": "Y 98%"}, {"frequency_cm-1": 233, "symmetry": "A2u", "allowed_in": "infrared", "gruneisen_parameter": 1.47, "slope_cm-1_per_GPa": 3.3, "kinetic_energy_and_motion": "Y 90%"}, {"frequency_cm-1": 325, "symmetry": "A2u", "allowed_in": "infrared", "gruneisen_parameter": 1.24, "slope_cm-1_per_GPa": 3.9, "kinetic_energy_and_motion": "N 80%, Y 20%; stretches Y–N"}, {"frequency_cm-1": 376, "symmetry": "Eu", "allowed_in": "infrared", "gruneisen_parameter": 1.16, "slope_cm-1_per_GPa": 4.2, "kinetic_energy_and_motion": "N 90%; stretches Y–N"}, {"frequency_cm-1": 392, "symmetry": "Eg", "allowed_in": "Raman", "gruneisen_parameter": 1.16, "slope_cm-1_per_GPa": 4.4, "kinetic_energy_and_motion": "N 96%; stretches Y–N"}, {"frequency_cm-1": 451, "symmetry": "A1g", "allowed_in": "Raman", "gruneisen_parameter": 1.4, "slope_cm-1_per_GPa": 6.1, "kinetic_energy_and_motion": "N 98%; stretches Y–N"}], "bulk_modulus_GPa": 103, "percent_change_of_axes_for_1_percent_of_volume": {"a": 0.29, "c": 0.42}}, "structure": {"cell": {"a": 3.484, "c": 26.173}, "sites": [["Y", "3a", 0, 0, 0], ["Y", "6c", 0, 0, 0.2294], ["N", "6c", 0, 0, 0.3887]], "relaxed_in": "r²SCAN+rVV10", "starting_structure": "a calculated one from the Alexandria database"}, "ground_state": {"method": "r²SCAN+rVV10", "program": "dft", "energy_above_hull_meV_per_atom": 32, "magnetic_order": "ferrimagnetic", "kind_of_order_is_decided_in_this_method": false}, "notes_on_the_results": {"notes": ["If it's really a metal, free electrons largely hide the infrared lines.", "Its stability away from Γ isn't settled.", "In each of the three cells, the first run for the vibrations ended in a higher state of the electrons than that cell's relaxation, and counts only in this record's times. It was repeated from electrons that have the relaxation's energy.", "The remaining notes are on the crystal's structure and ground state.", "The magnetic order is undecided, since the lowest states are too close to rank with confidence."]}, "run_times": {"this_property": ["r²SCAN+rVV10 relaxation in a fixed cell, 5 runs (5 atoms, 1,058 k-points, spin-polarised): from 13 s (1 step) to 25 s (5 steps) on 16 vCPUs (AMD EPYC), summing to 1.7 min.", "r²SCAN+rVV10 finite-difference Γ-point phonons with their ground state, 3 runs (5 atoms, 1,058 k-points, spin-polarised): 3.8 to 11 min each on 16 vCPUs, summing to 22 min.", "r²SCAN+rVV10 finite-difference Γ-point phonons with their ground state, after 3 single points that found their start, 3 runs (5 atoms, 1,058 k-points, spin-polarised): 5.7 to 17 min each on 16 vCPUs (Intel Xeon), summing to 30 min.", "Together these used 14 vCPU-hours."]}}